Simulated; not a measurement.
{"property": "adsorption energy", "adsorbate": "InMe2(OiPr)", "adsorbate_name": "isopropoxodimethylindium", "adsorbate_formula": "C5H13InO", "surface": "α-cristobalite SiO₂(101) with 4.9 single silanols per nm²", "series": ["Adsorption of compounds of In on α-cristobalite SiO₂(101) with 4.9 single silanols per nm², changing the ligands", "Adsorption of the compounds MMe2(OiPr) on α-cristobalite SiO₂(101) with 4.9 single silanols per nm², changing the central atom M", "Adsorption of InMe2(OiPr) on the metals, nitrides and oxides that meet in selective deposition, changing the surface"], "definition": "The energy of the slab with one adsorbate, less those of the relaxed clean slab and the free adsorbate, so that a negative one means binding. It has no zero-point, thermal or spin–orbit term.", "method": "Plane-wave PAW DFT, with a dipole correction and Gaussian smearing of 0.01 eV, extrapolated to none. r²SCAN+rVV10 relaxed the slabs at a cutoff of 570 eV with the Γ point. rev-vdW-DF2, RPBE-D3, HSE06-D3 and ωB97M-V are self-consistent single points on those structures, at 510 eV (570 for ωB97M-V). D3 is the dftd3 library's, with zero damping for RPBE and Becke–Johnson damping for HSE06. The free adsorbate is in a box, at Γ, relaxed from a conformer that the learned potential OrbMol chose. The DFT code's cutoffs are the middle of a smooth edge, and its single points have its search for lower electronic states. The slab's runs have no spin, and that with the adsorbate was tested for a magnetic state.", "slab": "The slab was cut from the bulk crystal, with two sheets of tetrahedra. Its lowest layers are held at the bulk's places, and their cut bonds are capped with H. Its top was annealed with the learned potential PET-MAD-S 1.6, and r²SCAN+rVV10 then chose among several forms. Its cell has 64 O, 32 Si and 16 H, and one adsorbate on one side, which is 0.61 per nm².", "search": "The learned potential PET-MAD with D3 and another learned potential proposed poses from 240 starts and 48 further moves. DFT took a few steps in 13 trials, and went on to relax 7. The search was for the whole molecule, and didn't look for its reactions, whose products may lie much lower. Starts were put in contact, so a barrier may lie between the gas and a structure here.", "known_errors": "Against 14 measured energies of small molecules on hydroxylated silica, r²SCAN+rVV10 failed our check. It missed them by 0.51 eV on average (95% of their mean), mostly binding too strongly, and changes between like cases by 0.30 eV (326%). The other methods' errors in the energies were 83% in rev-vdW-DF2, 78% in RPBE-D3, 101% in HSE06-D3 and 93% in ωB97M-V. All but one of those cases set a powder against the best site of a small patch of glass, which has deep hollows and strained Si. They leave out additions across a Si–O bond, by a rule made after the first results. On quartz, the one crystal, r²SCAN+rVV10's error was 5%. None of those adsorbates had In. In 76 adsorptions of molecules on silicon and, less often, its oxide and nitride, mostly weak ones, the mean differences from our values corrected to CCSD(T) were 8% (0.05 eV) for r²SCAN+rVV10, 10% for rev-vdW-DF2, 12% for ωB97M-V, 15% for RPBE-D3 and 17% for HSE06-D3. In 70 random cases, two searches that were at least as thorough as this one differed by over 0.05 eV in five (by up to 1.2 eV, or about 50%), and in a sixth only one of them found a minimum with the molecule whole. So a lower structure is missed in a few per cent or more. In 25 cases, 1.3 to 2 times the area moved the energy by 0.02 eV on average (1%), and 0.19 at most. In 27 cases on nine crystalline faces, a slab half as thick again moved it by 0.01 eV on average (1%) and 0.08 at most, but on rutile TiO₂(110) the thickness moved it by up to 0.3 eV (12%).", "notes": ["The energies count from a single molecule, but its vapour can be largely dimers or larger clusters, from which it would bind less strongly."], "adsorption_energy_eV": {"r²SCAN+rVV10": -1.72, "rev-vdW-DF2": -1.51, "RPBE-D3": -1.35, "HSE06-D3": -1.68, "ωB97M-V": -1.64}, "agreement": "The 5 functionals agree on the sign. They span 0.37 eV, or 22% of r²SCAN+rVV10's value.", "lower_product_from_another_start": {"about": "So in r²SCAN+rVV10 the whole adsorbate is at best metastable. The barrier to this wasn't calculated and may be high, and other products may lie lower.", "binding": "It has become C5H14InO (with H from the slab, bonded to the surface's O). Within the slab 1 O–H bond opened.", "energy_from_the_same_zero_eV": {"r²SCAN+rVV10": -1.97, "rev-vdW-DF2": -1.74, "RPBE-D3": -1.66, "HSE06-D3": -1.98, "ωB97M-V": -1.98}}, "log10_of_the_desorption_rate_per_s": {"about": "Only an estimate, which takes the binding energy for the barrier. Its prefactor of 1e16 per second is assumed, and could be off by two or three powers of ten. Each 0.1 eV of error in the energy is about another, and r²SCAN+rVV10 mostly binds too strongly, so the true rate is probably higher, and may lie outside the range. A reaction may come first.", "150 °C": {"r²SCAN+rVV10": -4, "range_over_the_functionals": [-4, 0]}, "300 °C": {"r²SCAN+rVV10": 1, "range_over_the_functionals": [1, 4]}}, "in_r²SCAN+rVV10": {"geometry": {"about": "A bond here is a distance within 0.4 Å of the sum of two covalent radii, or 0.3 Å with H.", "binding": "Its In is bonded to 1 O of the surface. It accepts 2 hydrogen bonds.", "bonds_to_the_surface": {"adsorbate In (which had bonds to 2 C and 1 O) to surface O (which had bonds to 1 H and 1 Si)": {"ang": [2.37], "bond_index_ICOBI": [0.27]}}, "hydrogen_bonds_ang": [{"surface O–H···O": 1.55}, {"surface O–H···O": 1.58}], "height_of_its_lowest_C_over_the_outermost_O_ang": 1.16, "its_most_changed_bonds_free_and_adsorbed_ang": {"In–O": [[2.016, 2.156]], "C–O": [[1.411, 1.441]]}, "angles_free_and_adsorbed_deg": {"at its bonded In": [[106.6, 112.6, 140.7], [104.4, 104.6, 147.3]]}, "largest_move_in_the_slab_but_for_H_ang": {"O": 0.42}, "shortest_distance_to_its_periodic_images_ang": 6.42}, "parts_of_the_energy_eV": {"straining_the_slab": 0.64, "straining_the_adsorbate": 0.33, "between_its_periodic_images_without_the_slab": -0.01, "joining_the_two_in_those_shapes": -2.68}, "rVV10's_term_within_the_whole_eV": -0.4, "bader_charges_e": {"net_on_the_adsorbate's_atoms": 0.09, "at_its_closest_bonds_before_and_after": {"adsorbate In (which had bonds to 2 C and 1 O)": [1.36, 1.43], "surface O (which had bonds to 1 H and 1 Si)": [-1.45, -1.45]}}, "dipole_of_the_free_adsorbate_debye": 2.27, "shift_of_the_vacuum_level_on_adsorption_eV": -0.5, "other_relaxed_structures": [{"binding": "Its In is near enough to the surface's O for a long or partial bond. It accepts 3 hydrogen bonds.", "closest_bonds": ["adsorbate In (which had bonds to 2 C and 1 O) to surface O (which had bonds to 2 Si), 2.56 Å"], "energy_from_the_same_zero_eV": -1.51}], "structure": {"about": "In Å, from the slab's nearest atom, with z along the outward normal.", "cell_ang": [[12.857, 0.0, 0.0], [-2.052, 12.692, 0.0], [0.0, 0.0, 32.0]], "adsorbate": ["In 2.68 -1.23 1.29", "C 2.88 -2.85 2.67", "H 2.48 -2.60 3.65", "H 2.32 -3.71 2.28", "H 3.93 -3.13 2.78", "C 3.42 0.66 0.62", "H 3.04 0.86 -0.38", "H 4.51 0.68 0.61", "H 3.06 1.45 1.29", "C -1.71 -1.56 1.52", "C -0.25 -1.48 1.93", "C -0.05 -0.41 3.00", "O 0.58 -1.19 0.79", "H -2.09 -0.58 1.24", "H -1.84 -2.24 0.68", "H -2.31 -1.93 2.35", "H 0.05 -2.45 2.34", "H -0.29 0.57 2.59", "H 0.98 -0.39 3.36", "H -0.69 -0.60 3.86"], "nearest_atoms_of_the_slab": ["H 0.00 0.00 0.00", "H 0.26 -2.34 -0.24", "H -2.59 0.41 -0.63", "O 3.48 -2.53 -0.52", "O -0.50 0.73 -0.50", "O 0.09 -3.20 -0.73", "O -3.53 0.38 -0.90", "O 2.40 -0.98 -2.33", "O 1.21 2.34 -1.85", "O 3.73 2.47 -2.57", "H 3.27 -3.47 -0.50", "O 4.99 -0.89 -1.89", "Si 3.71 -1.85 -2.01", "O -3.00 -1.74 -2.45", "O 5.52 3.55 -0.88", "Si 2.26 3.10 -2.82", "Si -0.08 1.36 -1.91", "O 6.11 1.48 -2.46", "Si 5.28 2.86 -2.34", "H 6.43 3.52 -0.56", "Si -0.15 -3.57 -2.26", "O -1.68 -3.95 -2.63", "Si 6.04 -0.08 -2.84", "Si -3.14 -3.30 -2.84"]}}, "orbital_levels_from_the_vacuum_eV": {"about": "A thin slab's edges differ from a thick crystal's, and may be those of either face. An empty level within 1.2 eV of the vacuum is left out.", "r²SCAN+rVV10": {"clean_slab_over_the_whole_zone": {"highest_filled": -8.31, "lowest_empty": -1.59}, "free_adsorbate": {"highest_filled": -5.75, "lowest_empty": -1.24}, "with_the_adsorbate_on_the_mesh": {"highest_filled": -6.46, "shares_of_those_on_the_adsorbate": [0.89]}}, "HSE06": {"clean_slab_over_the_whole_zone": {"highest_filled": -9.17, "lowest_empty": -1.4}, "free_adsorbate": {"highest_filled": -6.54}, "with_the_adsorbate_on_the_mesh": {"highest_filled": -7.1, "shares_of_those_on_the_adsorbate": [0.94]}}}, "runs_below": "They are those on the slab with its adsorbate, and any that ran out of memory. The references' had like inputs, and are left out with their warnings. The first steps were stopped after six on purpose, which the DFT code can call a failure.", "run_times": ["run in the DFT code that needed more memory, 5 runs: 34 to 152 s each on 8 vCPUs (AMD EPYC).", "relaxations with a learned potential, and not DFT (132 atoms): 60 s on one shared H100.", "search for poses with the learned potential PET-MAD-S 1.6.0 and D3 (132 atoms): 2,453 s on 16 vCPUs (AMD EPYC).", "r²SCAN+rVV10 first steps from several poses in the DFT code, 4 runs (132 atoms): 236 to 567 s each on 8 vCPUs (AMD EPYC, Intel Xeon).", "r²SCAN+rVV10 relaxation, 7 runs (132 atoms): 114 to 451 s each on 8 vCPUs (AMD EPYC).", "r²SCAN+rVV10 single point, 4 runs (132 atoms): 55 to 249 s each on 16 vCPUs (AMD EPYC, Intel Xeon).", "rev-vdW-DF2 and RPBE single points, 2 runs (132 atoms): 66 to 71 s each on 8 vCPUs (AMD EPYC).", "HSE06 single point, 2 runs (132 atoms): 12 to 13 s each on one H200.", "ωB97M-V single point, 2 runs (132 atoms): 20 to 21 s each on one H200."]}